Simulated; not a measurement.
{"formula": "Th2S3", "space_group": "Pnma", "property": "relaxed structure and ground state", "method": {"name": "RPBE", "program": "dft", "in_general": "The crystal is relaxed with density functional theory in a plane-wave PAW code, using RPBE, a GGA functional, with spin. DFT starts from a learned potential's guess (PET-MAD or PET-OMat) where that lies near the starting structure, and from the starting structure too where the guess goes far. A few collinear magnetic orders are tried wherever a moment survives, and the relaxation keeps the starting symmetry unless such an order lowers it. All this is at 0 K, for perfectly ordered crystals, without zero-point energy, spin–orbit coupling, a Hubbard U or long-range dispersion forces."}, "notes": ["Thorium has no stable isotope, so this crystal is radioactive."], "values": {"volume_Å3_per_atom": 23.85, "density_g_per_cm3": 7.8, "formation_energy_eV_per_atom": -1.868, "band_gap_eV": 0.0, "magnetic_order": "none"}, "structure": {"cell": {"a": 10.929, "b": 3.95, "c": 11.049}, "sites": [["Th", "4c", 0.0161, 0.25, 0.1831], ["Th", "4c", 0.1949, 0.25, 0.5136], ["S", "4c", 0.125, 0.25, 0.9445], ["S", "4c", 0.2796, 0.25, 0.2006], ["S", "4c", 0.4471, 0.25, 0.8753]], "relaxed_in": "RPBE", "starting_structure": "a calculated one from the Materials Project", "before_relaxation": {"space_group": "Pnma", "cell": {"a": 10.877, "b": 3.933, "c": 10.972}, "sites": [["Th", "4c", 0.0184, 0.25, 0.1841], ["Th", "4c", 0.1953, 0.25, 0.5145], ["S", "4c", 0.1241, 0.25, 0.9446], ["S", "4c", 0.2811, 0.25, 0.2023], ["S", "4c", 0.4469, 0.25, 0.8764]]}}, "notes_on_the_results": {"notes": ["Relaxed Th₂S₃: space group Pnma, 20 atoms in the primitive cell, 23.85 Å³ per atom, 7.80 g/cm³", "Neighbours: Th1 has 7 S (2 at 2.88, 3 at 2.89 and 2 at 2.93 Å) and 2 Th at 3.95 Å. Th2 has 8 S (7 at 2.87 to 2.97 and 1 at 3.58 Å). S1 has 5 Th (2 at 2.88 and 3 at 2.89 Å). S2 has 5 Th (2 at 2.87, 2 at 2.89 and 1 at 3.58 Å). S3 has 5 Th (2 at 2.93, 2 at 2.94 and 1 at 2.97 Å).", "Formation energy: −1.868 eV per atom, from fcc Th (space group Fm-3m) and orthorhombic S₈ (space group Fddd).", "Magnetism: no moments. No lower state came from starting with parallel or opposed spins.", "Band gap (RPBE): none, so it is a metal. The density of states at the Fermi level, averaged over about 0.1 eV, is 0.66 per eV per atom."]}, "run_times": {"this_calculation": ["RPBE single point, 3 runs (20 atoms): from 26 s (84 k-points, light settings) to 63 s (24 k-points, spin-polarised) on 4 vCPUs (Intel Xeon), summing to 2.0 min.", "RPBE single point, 10 runs: from 8 s to 37 s (both of those: 20 atoms, 84 k-points, spin-polarised, light settings) on 16 vCPUs, summing to 4.0 min.", "RPBE relaxation (20 atoms, 90 k-points, 6 steps): 26 s on 16 vCPUs (Intel Xeon).", "RPBE single point with band energies (20 atoms, 90 k-points, bands at 120 k-points): 18 s on 16 vCPUs (AMD EPYC).", "Together these used 84 vCPU-minutes."]}}